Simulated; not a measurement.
{"formula": "Hf5TiZn4", "space_group": "P4/mmm", "property": "relaxed structure and formation energy", "method": {"name": "r²SCAN", "program": "dft", "known_error": "On alloys and other crystals with few anions or none in our tests, it missed measured formation enthalpies by 0.05 eV per atom and volumes by 1.5% on average. Its competing phases and elements may have used any of our builds. Put on one zero, their energies agreed within 0.13 meV per atom in nine of ten, but about one magnetic run in fifty ended in another state."}, "notes": ["A learned potential took the relaxation's first steps, and DFT finished it. No distortion of lower symmetry was looked for, except any that an order of spins or orbitals brings, so the crystal may be unstable against one.", "The values with spin–orbit coupling rest on a further run, with no atom moved and the spins started along c. All the others leave it out.", "The hull is built from a list of measured and predicted phases of these elements, in the same method. Most of those were relaxed by a learned potential and then loosely by DFT, which in a few left the potential's cell as it was.", "In our tests the cohesive energies of 22 transition metals missed by 0.4 eV per atom on average, and a compound carries its elements' errors in proportion.", "The states at the Fermi level are averaged over about 0.1 eV.", "A label such as Hf1 counts that element's sites, in the structure's order.", "The formation energy is relative to hcp Hf, ω-Ti (lower in r²SCAN than its usual form) and hcp Zn.", "Our list of phases has no other structure of this formula, so none was compared."], "caution": "Some of these results are doubtful; see the notes after them.", "structure": {"cell": {"a": 3.295, "c": 16.766}, "sites": [["Hf", "1a", 0, 0, 0], ["Hf", "2g", 0, 0, 0.1949], ["Hf", "2g", 0, 0, 0.3933], ["Ti", "1d", 0.5, 0.5, 0.5], ["Zn", "2h", 0.5, 0.5, 0.0971], ["Zn", "2h", 0.5, 0.5, 0.2935]], "relaxed_in": "r²SCAN", "before_relaxation": {"source": "a calculated one from the Alexandria database", "space_group": "P4/mmm", "cell": {"a": 3.274, "c": 17.208}, "sites": [["Hf", "1a", 0, 0, 0], ["Hf", "2g", 0, 0, 0.1946], ["Hf", "2g", 0, 0, 0.3929], ["Ti", "1d", 0.5, 0.5, 0.5], ["Zn", "2h", 0.5, 0.5, 0.097], ["Zn", "2h", 0.5, 0.5, 0.2925]]}}, "values": {"formation_energy_eV_per_atom": -0.184, "energy_above_hull_meV_per_atom": 39, "cohesive_energy_eV_per_atom": 4.42, "band_gap_eV": 0.0, "states_at_fermi_level_per_eV_per_atom": 0.57, "unenhanced_sommerfeld_coefficient_mJ_per_K2_per_mol_of_atoms": 1.33, "density_g_per_cm3": 10.97, "volume_Å3_per_atom": 18.2, "magnetic_order": "antiferromagnetic", "kind_of_order_is_decided_in_this_method": true, "net_moment_μB_per_formula_unit": 0.0, "formation_energy_with_spin_orbit_eV_per_atom": -0.187, "band_gap_with_spin_orbit_eV": 0.0, "states_at_fermi_level_with_spin_orbit_per_eV_per_atom": 0.57, "dimensions_of_bonding": 3, "is_polar": false, "nearest_neighbours_Å": {"Hf–Zn": 2.84, "Hf–Ti": 2.94}, "neighbours": {"Hf1": "8 Zn at 2.84 Å and 6 Hf (2 at 3.27 and 4 at 3.29 Å)", "Hf2": "8 Zn (4 at 2.85 and 4 at 2.86 Å) and 6 Hf (1 at 3.27, 4 at 3.29 and 1 at 3.33 Å)", "Hf3": "4 Zn at 2.87 Å, 4 Ti at 2.94 Å and 6 Hf (4 at 3.29, 1 at 3.33 and 1 at 3.58 Å)", "Ti": "8 Hf at 2.94 Å and 4 Ti at 3.29 Å", "Zn1": "8 Hf (4 at 2.84 and 4 at 2.85 Å) and 6 Zn (1 at 3.26 and 5 at 3.29 Å)", "Zn2": "8 Hf (4 at 2.86 and 4 at 2.87 Å) and 5 Zn at 3.29 Å"}, "shortest_distances_of_other_pairs_Å": {"Ti–Zn": 3.46}, "lowest_mixture_of_other_formulas": [{"formula": "Hf2Zn", "space_group": "I4/mmm", "share_of_atoms": 0.637, "formation_energy_eV_per_atom": -0.202, "structure_is_from": "the Materials Project"}, {"formula": "TiZn", "space_group": "P4/mmm", "share_of_atoms": 0.2, "formation_energy_eV_per_atom": -0.263, "structure_is_by_analogy": true}, {"formula": "Hf6Zn7", "space_group": "R-3m", "share_of_atoms": 0.163, "formation_energy_eV_per_atom": -0.256, "structure_is_from": "OQMD"}], "energy_above_that_mixture_meV_per_atom": 39}, "notes_on_the_results": {"notes": ["Only some starts reach its moments, and DFT often gives such a metal moments that the real one lacks, so this one's may not be real."]}, "run_times": {"relaxation_and_ground_state": ["The learned potential PET-MAD, first guess at the structure, which DFT may not use (10 atoms): 15 s on 4 vCPUs (AMD EPYC).", "r²SCAN single point, 13 runs (10 atoms): from 14 s (196 k-points, light settings) to 68 s (256 k-points, spin-polarised, light settings) on 4 vCPUs (Intel Xeon), summing to 7.7 min.", "r²SCAN single point, 17 runs (spin-polarised): from 11 s (10 atoms, 484 k-points) to 3.6 min (40 atoms, 256 k-points) on 16 vCPUs, summing to 10 min.", "r²SCAN relaxation, 6 runs (spin-polarised): from 16 s (10 atoms, 256 k-points, 4 steps) to 68 s (40 atoms, 81 k-points, 5 steps) on 16 vCPUs (AMD EPYC), summing to 3.2 min.", "r²SCAN single point with band energies (40 atoms, 256 k-points, bands at 64 k-points, spin-polarised): 3.3 min on 16 vCPUs (Intel Xeon).", "r²SCAN single point with density of states (40 atoms, 49 k-points, 392-point k-mesh for the density of states, spin-polarised): 58 s on 16 vCPUs (AMD EPYC).", "r²SCAN+SOC single point with density of states (40 atoms, 49 k-points, 392-point k-mesh for the density of states): 4.4 min on 16 vCPUs (AMD EPYC).", "Together these used 6.5 vCPU-hours."]}}